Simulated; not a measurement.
{"series": "on several surfaces: InCp binds at X–H and loses Cp as CpH", "what_changes": "the surface", "about": "These values are gathered from the members' own records, and the series may have further members that aren't given here. A pair of members is compared in the methods that have both. The methods disagree on it if two put it in opposite orders, each by more than any stated margin, and it's otherwise too close to tell if one is within that margin. Signs are counted likewise. A percentage is null where the mean size is within the margin. Agreement between methods doesn't show that they're right.", "quantities": [{"quantity": "the barrier from the lowest earlier minimum on the surface to the saddle, in eV", "methods_and_checks": ["Plane-wave PAW DFT on slabs in the DFT code, with no zero-point terms. A learned potential proposed the structures, r²SCAN+rVV10 converged them, and any other method is a single point on those. This sort of step missed our check against measurements. Against 4 measured apparent activation energies, of silanes with silica's OH and of water with Al–CH₃, with zero-point terms added, r²SCAN+rVV10 was off by 0.27 eV on average (31% of their mean size), and too low in 2. On the same structures the error was 0.26 eV (30%) in HSE06-D3(BJ), 0.28 eV (33%) in rev-vdW-DF2, 0.48 eV (56%) in RPBE. Of 5 differences over 0.3 eV between those cases, r²SCAN+rVV10 had the right sign in 3, and was off by 0.45 eV (55%) on average. One reference was measured in supercritical CO₂, and one is our slope through two measured rates. No barrier of a metal precursor, or on a nitride, was checked. As a rough test of energies, one molecule's ligand exchanges in r²SCAN+rVV10 released this share of a whole cycle's measured heat, which includes the film's condensation: 72% for Al₂O₃. RPBE has no dispersion term, so can put a state that dispersion binds, as it does a large adsorbed molecule, far too high. The methods' agreement is therefore also counted without it."], "members": [{"member": "hydroxylated bixbyite In₂O₃(111), with 3.4 bridging OH per nm²", "note": "Its value was withheld."}, {"member": "hydroxylated rutile SnO₂(110), with 4.7 terminal OH and 4.7 bridging OH per nm²", "note": "Its value was withheld."}, {"member": "hydroxylated wurtzite ZnO(0001), with 5.6 bridging OH per nm²", "r²SCAN+rVV10": 1.2, "HSE06-D3(BJ)": 1.38, "rev-vdW-DF2": 1.01, "RPBE": 1.13}, {"member": "hydroxylated β-Ga₂O₃(010), with 5.8 terminal OH and 5.8 bridging OH per nm²", "r²SCAN+rVV10": 0.65, "HSE06-D3(BJ)": 0.67, "rev-vdW-DF2": 0.64, "RPBE": 0.8, "ωB97M-V": 0.91}], "agreement": {"margin": 0.03, "all methods but RPBE": {"on_each_member's_sign": {"agree": 2, "disagree": 0}, "on_each_pair's_order": {"agree": 1, "disagree": 0}}, "all methods": {"on_each_member's_sign": {"agree": 2, "disagree": 0}, "on_each_pair's_order": {"agree": 1, "disagree": 0}}, "HSE06-D3(BJ) against r²SCAN+rVV10": {"on_each_member's_sign": {"agree": 2, "disagree": 0}, "on_each_pair's_order": {"agree": 1, "disagree": 0}, "mean_difference": 0.1, "mean_absolute_difference_as_percent_of_the_mean_size": 10.8, "mean_absolute_difference_in_changes_between_members_as_percent_of_their_mean_size": 29.1}, "rev-vdW-DF2 against r²SCAN+rVV10": {"on_each_member's_sign": {"agree": 2, "disagree": 0}, "on_each_pair's_order": {"agree": 1, "disagree": 0}, "mean_difference": -0.1, "mean_absolute_difference_as_percent_of_the_mean_size": 10.8, "mean_absolute_difference_in_changes_between_members_as_percent_of_their_mean_size": 32.7}, "RPBE against r²SCAN+rVV10": {"on_each_member's_sign": {"agree": 2, "disagree": 0}, "on_each_pair's_order": {"agree": 1, "disagree": 0}, "mean_difference": 0.04, "mean_absolute_difference_as_percent_of_the_mean_size": 11.9, "mean_absolute_difference_in_changes_between_members_as_percent_of_their_mean_size": 40.0}}}, {"quantity": "the largest rise on the whole way from the reactants to the products, any desorption included, in eV", "methods_and_checks": ["Plane-wave PAW DFT on slabs in the DFT code, with no zero-point terms. A learned potential proposed the structures, r²SCAN+rVV10 converged them, and any other method is a single point on those. This sort of step missed our check against measurements. Against 4 measured apparent activation energies, of silanes with silica's OH and of water with Al–CH₃, with zero-point terms added, r²SCAN+rVV10 was off by 0.27 eV on average (31% of their mean size), and too low in 2. On the same structures the error was 0.26 eV (30%) in HSE06-D3(BJ), 0.28 eV (33%) in rev-vdW-DF2, 0.48 eV (56%) in RPBE. Of 5 differences over 0.3 eV between those cases, r²SCAN+rVV10 had the right sign in 3, and was off by 0.45 eV (55%) on average. One reference was measured in supercritical CO₂, and one is our slope through two measured rates. No barrier of a metal precursor, or on a nitride, was checked. As a rough test of energies, one molecule's ligand exchanges in r²SCAN+rVV10 released this share of a whole cycle's measured heat, which includes the film's condensation: 72% for Al₂O₃. RPBE has no dispersion term, so can put a state that dispersion binds, as it does a large adsorbed molecule, far too high. The methods' agreement is therefore also counted without it."], "members": [{"member": "hydroxylated bixbyite In₂O₃(111), with 3.4 bridging OH per nm²", "note": "Its value was withheld."}, {"member": "hydroxylated rutile SnO₂(110), with 4.7 terminal OH and 4.7 bridging OH per nm²", "note": "Its value was withheld."}, {"member": "hydroxylated wurtzite ZnO(0001), with 5.6 bridging OH per nm²", "r²SCAN+rVV10": 1.43, "HSE06-D3(BJ)": 1.48, "rev-vdW-DF2": 1.1, "RPBE": 1.13}, {"member": "hydroxylated β-Ga₂O₃(010), with 5.8 terminal OH and 5.8 bridging OH per nm²", "r²SCAN+rVV10": 0.65, "HSE06-D3(BJ)": 0.67, "rev-vdW-DF2": 0.64, "RPBE": 1.02, "ωB97M-V": 0.91}], "agreement": {"margin": 0.03, "all methods but RPBE": {"on_each_member's_sign": {"agree": 2, "disagree": 0}, "on_each_pair's_order": {"agree": 1, "disagree": 0}}, "all methods": {"on_each_member's_sign": {"agree": 2, "disagree": 0}, "on_each_pair's_order": {"agree": 1, "disagree": 0}}, "HSE06-D3(BJ) against r²SCAN+rVV10": {"on_each_member's_sign": {"agree": 2, "disagree": 0}, "on_each_pair's_order": {"agree": 1, "disagree": 0}, "mean_difference": 0.035, "mean_absolute_difference_as_percent_of_the_mean_size": 3.4, "mean_absolute_difference_in_changes_between_members_as_percent_of_their_mean_size": 3.8}, "rev-vdW-DF2 against r²SCAN+rVV10": {"on_each_member's_sign": {"agree": 2, "disagree": 0}, "on_each_pair's_order": {"agree": 1, "disagree": 0}, "mean_difference": -0.17, "mean_absolute_difference_as_percent_of_the_mean_size": 16.3, "mean_absolute_difference_in_changes_between_members_as_percent_of_their_mean_size": 41.0}, "RPBE against r²SCAN+rVV10": {"on_each_member's_sign": {"agree": 2, "disagree": 0}, "on_each_pair's_order": {"agree": 1, "disagree": 0}, "mean_difference": 0.035, "mean_absolute_difference_as_percent_of_the_mean_size": 32.2, "mean_absolute_difference_in_changes_between_members_as_percent_of_their_mean_size": 85.9}}}, {"quantity": "the saddle's energy from the gas, in eV"}, {"quantity": "the adsorption energy, in eV", "methods_and_checks": ["Plane-wave PAW DFT on slabs in the DFT code, with no zero-point terms. A learned potential proposed the structures, r²SCAN+rVV10 converged them, and any other method is a single point on those. This sort of step missed our check against measurements. Against 4 measured apparent activation energies, of silanes with silica's OH and of water with Al–CH₃, with zero-point terms added, r²SCAN+rVV10 was off by 0.27 eV on average (31% of their mean size), and too low in 2. On the same structures the error was 0.26 eV (30%) in HSE06-D3(BJ), 0.28 eV (33%) in rev-vdW-DF2, 0.48 eV (56%) in RPBE. Of 5 differences over 0.3 eV between those cases, r²SCAN+rVV10 had the right sign in 3, and was off by 0.45 eV (55%) on average. One reference was measured in supercritical CO₂, and one is our slope through two measured rates. No barrier of a metal precursor, or on a nitride, was checked. As a rough test of energies, one molecule's ligand exchanges in r²SCAN+rVV10 released this share of a whole cycle's measured heat, which includes the film's condensation: 72% for Al₂O₃. RPBE has no dispersion term, so can put a state that dispersion binds, as it does a large adsorbed molecule, far too high. The methods' agreement is therefore also counted without it."], "members": [{"member": "hydroxylated bixbyite In₂O₃(111), with 3.4 bridging OH per nm²", "note": "Its value was withheld."}, {"member": "hydroxylated rutile SnO₂(110), with 4.7 terminal OH and 4.7 bridging OH per nm²", "note": "Its value was withheld."}, {"member": "hydroxylated wurtzite ZnO(0001), with 5.6 bridging OH per nm²", "note": "In its adsorbed state a bond of the surface's own has already changed.", "r²SCAN+rVV10": -1.4, "HSE06-D3(BJ)": -1.51, "rev-vdW-DF2": -1.13, "RPBE": -0.54}, {"member": "hydroxylated β-Ga₂O₃(010), with 5.8 terminal OH and 5.8 bridging OH per nm²", "r²SCAN+rVV10": -0.73, "HSE06-D3(BJ)": -0.72, "rev-vdW-DF2": -0.61, "RPBE": 0.21, "ωB97M-V": -0.75}], "agreement": {"margin": 0.03, "all methods but RPBE": {"on_each_member's_sign": {"agree": 2, "disagree": 0}, "on_each_pair's_order": {"agree": 1, "disagree": 0}}, "all methods": {"on_each_member's_sign": {"agree": 1, "disagree": 1}, "on_each_pair's_order": {"agree": 1, "disagree": 0}}, "HSE06-D3(BJ) against r²SCAN+rVV10": {"on_each_member's_sign": {"agree": 2, "disagree": 0}, "on_each_pair's_order": {"agree": 1, "disagree": 0}, "mean_difference": -0.05, "mean_absolute_difference_as_percent_of_the_mean_size": 5.6, "mean_absolute_difference_in_changes_between_members_as_percent_of_their_mean_size": 17.9}, "rev-vdW-DF2 against r²SCAN+rVV10": {"on_each_member's_sign": {"agree": 2, "disagree": 0}, "on_each_pair's_order": {"agree": 1, "disagree": 0}, "mean_difference": 0.195, "mean_absolute_difference_as_percent_of_the_mean_size": 18.3, "mean_absolute_difference_in_changes_between_members_as_percent_of_their_mean_size": 22.4}, "RPBE against r²SCAN+rVV10": {"on_each_member's_sign": {"agree": 1, "disagree": 1}, "on_each_pair's_order": {"agree": 1, "disagree": 0}, "mean_difference": 0.9, "mean_absolute_difference_as_percent_of_the_mean_size": 84.5, "mean_absolute_difference_in_changes_between_members_as_percent_of_their_mean_size": 11.9}}}, {"quantity": "the reaction energy, in eV", "methods_and_checks": ["Plane-wave PAW DFT on slabs in the DFT code, with no zero-point terms. A learned potential proposed the structures, r²SCAN+rVV10 converged them, and any other method is a single point on those. This sort of step missed our check against measurements. Against 4 measured apparent activation energies, of silanes with silica's OH and of water with Al–CH₃, with zero-point terms added, r²SCAN+rVV10 was off by 0.27 eV on average (31% of their mean size), and too low in 2. On the same structures the error was 0.26 eV (30%) in HSE06-D3(BJ), 0.28 eV (33%) in rev-vdW-DF2, 0.48 eV (56%) in RPBE. Of 5 differences over 0.3 eV between those cases, r²SCAN+rVV10 had the right sign in 3, and was off by 0.45 eV (55%) on average. One reference was measured in supercritical CO₂, and one is our slope through two measured rates. No barrier of a metal precursor, or on a nitride, was checked. As a rough test of energies, one molecule's ligand exchanges in r²SCAN+rVV10 released this share of a whole cycle's measured heat, which includes the film's condensation: 72% for Al₂O₃. RPBE has no dispersion term, so can put a state that dispersion binds, as it does a large adsorbed molecule, far too high. The methods' agreement is therefore also counted without it."], "members": [{"member": "hydroxylated bixbyite In₂O₃(111), with 3.4 bridging OH per nm²", "note": "Its own record lists a doubt.", "r²SCAN+rVV10": -0.12, "HSE06-D3(BJ)": -0.15, "rev-vdW-DF2": -0.16, "RPBE": -0.03}, {"member": "hydroxylated rutile SnO₂(110), with 4.7 terminal OH and 4.7 bridging OH per nm²", "note": "Its own record lists a doubt. Its path starts with a bond already parted, so its barrier may be only a later part's.", "r²SCAN+rVV10": -0.35, "HSE06-D3(BJ)": -0.39, "rev-vdW-DF2": -0.39, "RPBE": -0.22}, {"member": "hydroxylated wurtzite ZnO(0001), with 5.6 bridging OH per nm²", "r²SCAN+rVV10": 0.03, "HSE06-D3(BJ)": -0.02, "rev-vdW-DF2": -0.04, "RPBE": 0.01}, {"member": "hydroxylated β-Ga₂O₃(010), with 5.8 terminal OH and 5.8 bridging OH per nm²", "r²SCAN+rVV10": -0.6, "HSE06-D3(BJ)": -0.56, "rev-vdW-DF2": -0.52, "RPBE": -0.38, "ωB97M-V": -0.64}], "agreement": {"margin": 0.03, "all methods but RPBE": {"on_each_member's_sign": {"agree": 3, "disagree": 0, "too_close_to_tell": 1}, "on_each_pair's_order": {"agree": 6, "disagree": 0}}, "all methods": {"on_each_member's_sign": {"agree": 2, "disagree": 0, "too_close_to_tell": 2}, "on_each_pair's_order": {"agree": 6, "disagree": 0}}, "HSE06-D3(BJ) against r²SCAN+rVV10": {"on_each_member's_sign": {"agree": 3, "disagree": 0, "too_close_to_tell": 1}, "on_each_pair's_order": {"agree": 6, "disagree": 0}, "mean_difference": -0.02, "mean_absolute_difference_as_percent_of_the_mean_size": 14.5, "mean_absolute_difference_in_changes_between_members_as_percent_of_their_mean_size": 13.2}, "rev-vdW-DF2 against r²SCAN+rVV10": {"on_each_member's_sign": {"agree": 3, "disagree": 0, "too_close_to_tell": 1}, "on_each_pair's_order": {"agree": 6, "disagree": 0}, "mean_difference": -0.0175, "mean_absolute_difference_as_percent_of_the_mean_size": 20.9, "mean_absolute_difference_in_changes_between_members_as_percent_of_their_mean_size": 21.2}, "RPBE against r²SCAN+rVV10": {"on_each_member's_sign": {"agree": 2, "disagree": 0, "too_close_to_tell": 2}, "on_each_pair's_order": {"agree": 6, "disagree": 0}, "mean_difference": 0.105, "mean_absolute_difference_as_percent_of_the_mean_size": 41.8, "mean_absolute_difference_in_changes_between_members_as_percent_of_their_mean_size": 35.8}}}]}